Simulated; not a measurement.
{"formula": "Ni6Cu5In", "space_group": "P2/m", "property": "Bader charges", "method": {"name": "r²SCAN, with Bader's analysis of the density", "program": "our DFT code", "known_error": "In our tests on over 100 crystals, our DFT code's and VASP's mean charges of an element differed by 0.01 e in the median, and by about 0.3 e at most, in perchlorates, where our DFT code's match a calculation with all the electrons."}, "notes": ["Sites are numbered by element in the order of the structure's list, and are given only where an element's atoms differ by 0.05 e or more.", "A Bader charge is not an oxidation state: in a salt it's usually smaller, and in an alloy it also counts how the atoms share the space.", "Our own script averages the atoms' charges, and gives any maximum of the density on a bond between two like atoms of a non-metal or metalloid to those atoms.", "Electrons between the atoms, as in an electride, count as an atom's unless the density has a maximum there."], "caution": "The crystal's structure or ground state is in some doubt; see the notes after the results.", "values": {"mean_charges_e": {"Ni": -0.09, "Cu": 0.01, "In": 0.51}, "charges_of_unlike_sites_e": {"Ni1": -0.14, "Ni2": -0.07, "Cu1": -0.02, "Cu2": 0.03, "Cu3": 0.01}, "mean_basin_volumes_Å3": {"Ni": 11.5, "Cu": 11.2, "In": 13.9}}, "structure": {"cell": {"a": 4.309, "b": 5.197, "c": 6.215, "beta": 93.15}, "sites": [["Ni", "2i", 0, 0.2361, 0], ["Ni", "4o", 0.3345, 0.2424, 0.6569], ["Cu", "1d", 0.5, 0, 0], ["Cu", "2m", 0.1631, 0, 0.3309], ["Cu", "2n", 0.1542, 0.5, 0.3379], ["In", "1e", 0.5, 0.5, 0]], "relaxed_in": "r²SCAN", "starting_structure": "a calculated one from the Alexandria database"}, "ground_state": {"method": "r²SCAN", "program": "our DFT code", "energy_above_hull_meV_per_atom": 91, "magnetic_order": "antiferromagnetic", "kind_of_order_is_decided_in_this_method": false}, "notes_on_the_results": {"notes": ["The remaining notes are on the crystal's structure and ground state.", "The magnetic order is undecided, since the lowest states are too close to rank with confidence. DFT often gives a metal weak moments that the real one lacks, so this one's may not be real."]}, "run_times": {"this_property": ["Our DFT code, r²SCAN single point with Bader charges (24 atoms, 320 k-points, spin-polarised): 2.8 min on 16 vCPUs (Intel Xeon)."]}}